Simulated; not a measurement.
{"formula": "InGaO3", "space_group": "P6_3/mmc", "property": "the gap in a hybrid that is tuned to an exact condition in this crystal", "method": {"name": "an optimally tuned hybrid, starting from the crystal as relaxed in r²SCAN", "program": "Our DFT code; Quantum ESPRESSO 7.5 and the patched development version 8.0dev_s227 for the tuning; Wannier90 4.0.3", "run_in": "an optimally tuned hybrid with spin–orbit coupling", "in_general": "It is a PBE-based variant of Wing et al.'s hybrid (arXiv:2012.03278). Exact exchange has a share 1/ε∞ at long range. At short range it is tuned until removing an electron from a valence Wannier function costs its level's depth. Elements beyond Ni bring spin–orbit coupling. On 16 simple solids' measured cells, ours missed measured gaps by 0.13 eV on average, 0.4 at worst, allowing for omitted zero-point motion. Quantum ESPRESSO gives the energies, Wannier90 the function, pydefect the images' term and our DFT code the bands. Our own scripts find the share and the function's level and spread, and take spin–orbit coupling and off-mesh edges from a simpler hybrid.", "caveats": ["With r²SCAN's permittivity in place of a hybrid's, this version's gaps lay 0.1 eV under the published method's on average in 16 solids, and 0.3 eV under at most."]}, "notes": ["The crystal as relaxed in r²SCAN was calculated, with no atom moved, in a hybrid based on PBE whose share of exact exchange changes smoothly with the distance between electrons, from one value to another, and is half-way at 1.3 Å. That distance, set by a range parameter of 0.2 per bohr, is held fixed. Quantum ESPRESSO and Wannier90 tuned the share, and our DFT code gave the bands.", "The share at short range was tuned on a Wannier function of the topmost isolated valence bands (9 per formula unit), the one whose mean level was highest in a first trial. Its centre is at O, and its spread is 1.03 Å²."], "structure": {"cell": {"a": 3.321, "c": 12.045}, "sites": [["In", "2a", 0, 0, 0], ["Ga", "2c", "1/3", "2/3", 0.25], ["O", "2b", 0, 0, 0.25], ["O", "4f", "1/3", "2/3", 0.0875]], "relaxed_in": "r²SCAN", "starting_structure": "a measured one from the Crystallography Open Database"}, "values": {"band_gap_by_the_optimally_tuned_hybrid_in_eV": 3.99, "excess_of_the_least_direct_gap_over_the_band_gap_by_the_optimally_tuned_hybrid_in_eV": 0.22, "tuned_share_of_exact_exchange_at_short_range_in_%": 25.7, "spread_of_the_Wannier_function_that_it's_tuned_on_in_Å²": 1.03}, "notes_on_the_results": {"notes": ["At long range the share is 24.4%, the inverse of the electronic permittivity, which by perturbation theory in r²SCAN is 4.09, the mean of the principal values 4.05, 4.11 and 4.11.", "In exact theory, taking an electron out of the highest filled level costs just that level's depth. A solid's bands are too spread out to show whether a hybrid obeys this, so it is asked of the function. In a cell of 70 atoms, with 0.51 eV added for the hole's periodic images, taking the electron out cost 0.03 eV more than the depth at a share of 25%, and 0.20 eV less than the depth at a share of 30%. A straight line through those gives the tuned share, 25.7%. An error of a tenth in the images' term would move that by 1.1 points.", "Band gap in the tuned hybrid, with spin–orbit coupling: 3.99 eV, indirect, from a point near k = (0.25, 0, 0) to Γ. The least direct gap is 4.21 eV, at Γ. Without the coupling the band gap is the same. Here k is in the reciprocal axes of the conventional cell."]}, "run_times": {"this_calculation": ["Our DFT code, r²SCAN DFPT permittivity and Born charges with their ground state (10 atoms, 192 k-points, 192-point k-mesh for the density and further k-points of its own for the field's response): 15 s on 16 vCPUs (AMD EPYC).", "pydefect, image-charge correction: 2 s on 4 vCPUs (Intel Xeon).", "Our DFT code, PBE0 single point with band energies (10 atoms, 98 k-points, bands at 5 k-points): 23 s on 16 vCPUs (AMD EPYC).", "Our DFT code, range-separated hybrid single point (10 atoms, 98 k-points): 14 s on 16 vCPUs (Intel Xeon).", "Our DFT code, r²SCAN+SOC single point with band energies (10 atoms, 72 k-points, with a search for the band edges over many further k-points): 6 s on 16 vCPUs (AMD EPYC).", "Our DFT code, PBE0+SOC single point with band energies (10 atoms, 98 k-points, bands at 1 k-point): 80 s on 16 vCPUs (AMD EPYC)."]}}